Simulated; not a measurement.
{"material": "Mo₂B on α-Ga₂O₃(0001)", "family": "contacts to zinc oxide and gallium oxide", "design": {"semiconductor": "alpha-Ga2O3", "face": "(0001)", "contact": "Mo2B"}, "name": "Mo₂B on α-Ga₂O₃(0001)", "semiconductor": "alpha-Ga2O3", "semiconductor_face": "(0001)", "contact": "Mo2B", "contact_structure": "relaxed from COD 1511240", "contact_space_group": "I4/mcm", "spin": "none, so any magnetic order is left out", "terminating_element": null, "segregated_element": null, "method": "Periodic cells of alternating semiconductor and contact, each with two interfaces and its own orientation of the contact, which takes the strain. The learned potential PET-MAD chose each cell's endings and arrangement. Our DFT code then relaxed all but the semiconductor's middle in r²SCAN (PAW, 480 eV). A barrier joins r²SCAN's Fermi level to the bulk's HSE06 band edges through the electrostatic potential in that middle, with spin–orbit coupling in the valence edge. It and the interface energy are means of the cell's two interfaces. The interface energy is against the bulk semiconductor and the strained contact, whose strain energy is the learned potential's, at the chemical potentials given, which are in the middle of any range that is left free, and against the pure element for any added atoms. That with no reservoir has each cell at the potentials that favour it least, of those that the two crystals allow. A relaxation has settled once its forces are under 0.12 eV/Å and the next step promises under 0.03 eV, or once they are under 0.35 eV/Å and two steps have gained under 0.03 eV.", "check_against_measurements": {"summary": "This method failed its comparison with measurements on such contacts. Against published electron barriers of 28 contacts on ZnO and β-Ga₂O₃, it was 0.57 eV off (root mean square), and 0.28 eV too low on average. The difference between two contacts was 0.75 eV off, which is worse than the 0.25 eV of predicting none, as it makes barriers vary with the metal far more than measured ones do. Compounds and interface energies are unchecked. That comparison came before the search was made to favour stoichiometric faces, and a rerun of most of its cases was still worse than predicting none. The calculated gaps of ZnO and β-Ga₂O₃ are only 2.50 and 4.19 eV, against a measured 3.35 (as quoted in Allen's thesis, University of Canterbury, 2008) and 4.88 (as quoted by Mock et al., Physical Review B 96, 245205, 2017), so hole barriers are probably too low. So these values are this method's, and aren't known to be a real contact's.", "properties": {}}, "notes": ["every interface is clean and at 0 K; the search lets the outer 3 to 4 Å of each crystal mix, which for a reactive metal can take up most or all of the contact, as that may be only 11 Å thick", "the search is short and can miss the lowest arrangement, and the barriers have no image lowering or band bending", "the k-mesh is shifted to leave out the zone's centre, so states at a band's very edge aren't sampled; a negative barrier means that the Fermi level lies in the band, and its size is rough", "VASP supplied the band edges' small steps from the k-mesh to the true extrema, and the spin–orbit shift", "in choosing the cells, any more or less O than a stoichiometric face has was priced at whichever end of the semiconductor's range of chemical potentials favours it least"], "electron_barrier_eV": 0.81, "hole_barrier_eV": 3.81, "hse06_band_gap_eV": 4.62, "interface_energy_J_per_m2": 2.17, "interface_energy_with_no_reservoir_J_per_m2": 2.29, "values_are": "means over the cells", "cells_without_a_result": 0, "barrier_standard_error_eV": 0.19, "barrier_standard_error_is": "from the 0.27 eV by which such a contact's cells usually scatter", "chemical_potentials_against_the_elements_eV": {"Ga": -2.59, "O": -1.72, "Mo": -0.25, "B": -0.49}, "cells": [{"contact_face": "(112)", "contact_strains_percent": [-4.5, -5.8], "area_angstrom2": 64.5, "formula": "B20Ga66Mo44O99", "electron_barrier_eV": 0.75, "hole_barrier_eV": 3.87, "interface_energy_J_per_m2": 2.19, "k_mesh": [4, 4, 1], "largest_force_eV_per_angstrom": 0.095, "relaxation_settled": true, "thickest_mixed_layer_angstrom": 0.0, "contact_atoms": 64, "contact_atoms_over_3.6_angstrom_from_the_semiconductors": 36, "structure_from_the_learned_potential": {"lattice_angstrom": [[0.0, 8.633, 0.0], [-7.476, -4.317, 0.0], [0.102, -1.257, 37.138]], "species": ["Mo", "Mo", "Mo", "Mo", "Mo", "B", "Mo", "B", "Mo", "B", "Mo", "B", "Mo", "Mo", "Mo", "Mo", "Ga", "Ga", "Ga", "O", "O", "O", "O", "O", "O", "O", "O", "O", "Ga", "Ga", "Ga", "Ga", "Ga", "Ga", "O", "O", "O", "O", "O", "O", "O", "O", "O", "Ga", "Ga", "Ga", "Ga", "Ga", "Ga", "O", "O", "O", "O", "O", "O", "O", "O", "O", "Ga", "Ga", "Ga", "Ga", "Ga", "Ga", "O", "O", "O", "O", "O", "O", "O", "O", "O", "Ga", "Ga", "Ga", "Ga", "Ga", "Ga", "O", "O", "O", "O", "O", "O", "O", "O", "O", "Ga", "Ga", "Ga", "Ga", "Ga", "Ga", "O", "O", "O", "O", "O", "O", "O", "O", "O", "Ga", "Ga", "Ga", "Ga", "Ga", "Ga", "O", "O", "O", "O", "O", "O", "O", "O", "O", "Ga", "Ga", "Ga", "Ga", "Ga", "Ga", "O", "O", "O", "O", "O", "O", "O", "O", "O", "Ga", "Ga", "Ga", "Ga", "Ga", "Ga", "O", "O", "O", "O", "O", "O", "O", "O", "O", "Ga", "Ga", "Ga", "Ga", "Ga", "Ga", "O", "O", "O", "O", "O", "O", "O", "O", "O", "Ga", "Ga", "Ga", "Ga", "Ga", "Ga", "O", "O", "O", "O", "O", "O", "O", "O", "O", "Ga", "Ga", "Ga", "Mo", "Mo", "Mo", "Mo", "B", "Mo", "B", "Mo", "B", "Mo", "B", "Mo", "Mo", "Mo", "Mo", "Mo", "B", "B", "Mo", "Mo", "B", "B", "Mo", "Mo", "Mo", "Mo", "Mo", "Mo", "B", "B", "Mo", "Mo", "B", "B", "Mo", "Mo", "Mo", "Mo", "Mo", "Mo", "B", "B", "Mo", "Mo", "B", "B", "Mo", "Mo"], "cartesian_positions_angstrom": [[-5.37, -1.66, -15.758], [-5.364, 2.65, -15.697], [-1.494, -0.594, -15.045], [-1.498, 3.747, -15.007], [-6.661, 4.686, -14.454], [-3.432, -1.646, -14.562], [-4.002, 4.799, -14.339], [-7.194, -1.814, -14.266], [-3.991, 0.487, -14.325], [-3.424, 2.636, -14.571], [-6.605, 0.365, -14.3], [-7.074, 2.506, -14.116], [-1.655, 5.983, -13.593], [-1.699, 1.642, -13.541], [-5.248, -2.048, -13.09], [-5.13, 2.698, -12.896], [-2.609, 4.148, -12.041], [-7.453, -4.293, -11.967], [-5.076, 0.146, -11.868], [-1.679, 2.608, -11.582], [-1.65, 5.778, -11.492], [-4.156, -1.511, -11.286], [-1.728, -0.074, -11.269], [-6.536, 2.832, -11.238], [-6.524, -2.75, -11.284], [-4.282, 4.117, -11.226], [-4.243, 1.606, -11.127], [-6.767, -0.082, -11.154], [-0.048, 5.74, -10.347], [-2.47, 1.41, -10.307], [-4.94, 5.681, -10.228], [-2.501, -1.42, -10.051], [-7.369, -1.448, -9.926], [-4.992, 2.838, -9.755], [-3.377, 5.751, -9.098], [-0.794, 7.053, -9.078], [-0.91, 1.469, -9.072], [-0.783, 4.385, -9.061], [-3.248, 0.095, -9.035], [-3.221, 2.744, -8.974], [-5.736, 4.404, -8.942], [-5.972, 1.419, -8.936], [-5.717, -1.6, -8.93], [-0.04, -0.02, -8.164], [-2.468, 4.336, -8.154], [-4.956, -0.024, -8.126], [-2.501, 1.462, -7.52], [-7.454, 1.418, -7.537], [-5.021, -2.878, -7.463], [-1.522, 0.001, -6.789], [-1.721, 5.627, -6.768], [-4.001, 4.318, -6.761], [-6.732, 3.008, -6.755], [-4.23, 1.308, -6.744], [-1.73, 3.014, -6.743], [-4.21, -1.32, -6.74], [-6.491, -0.021, -6.734], [-6.753, -3.015, -6.729], [-0.008, 2.88, -5.888], [-2.478, -1.443, -5.905], [-4.992, 2.877, -5.897], [-4.984, -0.002, -5.286], [-7.474, -4.313, -5.302], [-2.492, 4.313, -5.298], [-3.24, -0.127, -4.508], [-0.765, 1.566, -4.501], [-3.472, 2.872, -4.509], [-5.734, 4.191, -4.51], [-3.25, 5.883, -4.508], [-5.961, -1.447, -4.5], [-0.755, 4.192, -4.499], [-5.746, 1.57, -4.504], [-0.978, 7.192, -4.516], [-2.492, 1.439, -3.657], [-4.984, -2.878, -3.657], [0.0, 5.755, -3.657], [0.0, 2.878, -3.064], [-2.492, -1.439, -3.064], [-4.984, 2.878, -3.064], [-6.72, 0.128, -2.24], [-1.736, 2.75, -2.24], [-6.498, -2.878, -2.24], [-1.736, 0.128, -2.24], [-4.228, -1.567, -2.24], [-1.513, 5.755, -2.24], [-4.228, 4.445, -2.24], [-6.72, 2.75, -2.24], [-4.005, 1.439, -2.24], [-4.984, 0.0, -1.417], [-7.476, -4.316, -1.417], [-2.492, 4.316, -1.417], [-2.492, 1.439, -0.823], [-4.984, 5.755, -0.823], [-7.476, 1.439, -0.823], [-0.757, 1.311, 0.0], [-5.741, -1.311, 0.0], [-0.979, 4.316, 0.0], [-3.249, 5.627, 0.0], [-0.757, 7.322, 0.0], [-3.471, 0.0, 0.0], [-5.741, 1.311, 0.0], [-3.249, 3.006, 0.0], [-5.963, 4.316, 0.0], [0.0, 2.878, 0.823], [-2.492, -1.439, 0.823], [-4.984, 2.878, 0.823], [-4.984, 0.0, 1.417], [-7.476, -4.316, 1.417], [-2.492, 4.316, 1.417], [-4.228, 1.567, 2.24], [-6.72, -0.128, 2.24], [-4.005, -1.439, 2.24], [-6.72, -2.75, 2.24], [-1.736, -0.128, 2.24], [-6.498, 2.878, 2.24], [-1.736, 5.884, 2.24], [-4.228, 4.188, 2.24], [-1.513, 2.878, 2.24], [-2.492, 1.439, 3.064], [-4.984, -2.878, 3.064], [0.0, 5.755, 3.064], [0.0, 2.878, 3.657], [-2.492, -1.439, 3.657], [-4.984, 2.878, 3.657], [-5.745, -1.57, 4.505], [-3.239, 0.127, 4.507], [-5.961, 1.447, 4.5], [-0.765, 7.067, 4.502], [-5.735, 4.442, 4.51], [-0.978, 1.441, 4.515], [-3.249, 2.75, 4.509], [-0.756, 4.442, 4.5], [-3.473, 5.761, 4.51], [-4.983, 0.003, 5.286], [-7.475, -4.32, 5.302], [-2.492, 4.32, 5.3], [-2.478, 1.444, 5.905], [-4.99, -2.876, 5.899], [-0.01, 5.752, 5.888], [-6.756, 3.016, 6.727], [-6.493, 0.017, 6.732], [-4.21, 1.319, 6.738], [-1.732, 5.62, 6.746], [-4.226, -1.309, 6.747], [-6.732, -3.008, 6.754], [-4.003, 4.313, 6.764], [-1.722, 3.01, 6.767], [-1.525, 0.002, 6.791], [-5.024, 2.876, 7.462], [-7.455, -1.422, 7.535], [-2.497, 7.174, 7.536], [-4.959, 0.018, 8.123], [-2.471, 4.301, 8.154], [-0.041, 0.025, 8.163], [-5.712, 1.603, 8.917], [-5.971, -1.422, 8.937], [-5.738, 4.233, 8.946], [-3.22, 5.886, 8.99], [-3.26, -0.102, 9.043], [-0.781, 4.257, 9.061], [-0.923, 7.167, 9.061], [-0.8, 1.595, 9.069], [-3.373, 2.882, 9.097], [-4.992, -2.838, 9.763], [-7.364, 1.451, 9.91], [-2.511, 1.417, 10.033], [-4.935, 2.95, 10.23], [-2.469, -1.417, 10.33], [-0.058, 2.917, 10.343], [-6.736, 0.088, 11.151], [-4.233, -1.635, 11.155], [-4.306, 4.503, 11.239], [-6.57, -2.818, 11.225], [-6.557, 2.746, 11.233], [-1.735, 0.096, 11.242], [-4.163, 1.527, 11.289], [-1.64, 2.9, 11.527], [-1.654, 6.028, 11.606], [-5.035, -0.159, 11.865], [-7.457, 4.296, 11.9], [-2.652, 4.534, 12.112], [-5.211, -2.746, 12.92], [-5.296, 2.014, 13.104], [-1.37, 6.921, 13.561], [-1.466, 2.671, 13.567], [-7.053, -2.614, 14.354], [-6.541, -0.462, 14.236], [-3.339, 6.07, 14.19], [-3.924, -0.436, 14.38], [-7.091, 1.659, 14.576], [-3.908, 3.874, 14.414], [-3.344, 1.721, 14.288], [-6.575, 3.846, 14.382], [-1.534, 4.869, 15.029], [-1.525, 0.557, 15.038], [-5.159, -2.686, 15.69], [-5.156, 1.627, 15.763], [-7.075, 0.596, 16.251], [-7.071, -3.721, 16.359], [-2.724, 2.63, 16.452], [-2.746, 6.943, 16.416], [-3.346, 0.449, 16.605], [-3.354, 4.77, 16.635], [-0.218, 7.046, 16.551], [-0.189, 2.731, 16.46], [-5.274, 3.749, 17.192], [-5.281, -0.582, 17.168], [-1.406, 0.459, 17.834], [-1.391, 4.764, 17.829], [-3.34, -0.573, 18.387], [-3.326, 3.752, 18.402], [-6.473, -2.846, 18.532], [-6.47, 1.45, 18.534], [-7.078, 3.585, 18.762], [-7.081, -0.716, 18.744], [-3.94, 1.563, 18.606], [-3.942, 5.884, 18.606], [-1.527, 2.574, 19.31], [-1.542, 6.88, 19.307], [-5.126, 3.593, 19.956], [-5.137, -0.713, 19.965], [-7.059, 2.578, 20.475], [-7.069, -1.733, 20.548], [-2.719, 4.61, 20.614], [-2.728, 0.285, 20.607], [-3.33, 2.419, 20.84], [-3.337, -1.889, 20.862], [-0.213, 0.403, 20.682], [-0.172, 4.717, 20.76]]}, "structure_relaxed_in_r2scan": {"lattice_angstrom": [[0.0, 8.633, 0.0], [-7.476, -4.317, 0.0], [0.065, -1.2, 37.19]], "species": ["Mo", "Mo", "Mo", "Mo", "Mo", "B", "Mo", "B", "Mo", "B", "Mo", "B", "Mo", "Mo", "Mo", "Mo", "Ga", "Ga", "Ga", "O", "O", "O", "O", "O", "O", "O", "O", "O", "Ga", "Ga", "Ga", "Ga", "Ga", "Ga", "O", "O", "O", "O", "O", "O", "O", "O", "O", "Ga", "Ga", "Ga", "Ga", "Ga", "Ga", "O", "O", "O", "O", "O", "O", "O", "O", "O", "Ga", "Ga", "Ga", "Ga", "Ga", "Ga", "O", "O", "O", "O", "O", "O", "O", "O", "O", "Ga", "Ga", "Ga", "Ga", "Ga", "Ga", "O", "O", "O", "O", "O", "O", "O", "O", "O", "Ga", "Ga", "Ga", "Ga", "Ga", "Ga", "O", "O", "O", "O", "O", "O", "O", "O", "O", "Ga", "Ga", "Ga", "Ga", "Ga", "Ga", "O", "O", "O", "O", "O", "O", "O", "O", "O", "Ga", "Ga", "Ga", "Ga", "Ga", "Ga", "O", "O", "O", "O", "O", "O", "O", "O", "O", "Ga", "Ga", "Ga", "Ga", "Ga", "Ga", "O", "O", "O", "O", "O", "O", "O", "O", "O", "Ga", "Ga", "Ga", "Ga", "Ga", "Ga", "O", "O", "O", "O", "O", "O", "O", "O", "O", "Ga", "Ga", "Ga", "Ga", "Ga", "Ga", "O", "O", "O", "O", "O", "O", "O", "O", "O", "Ga", "Ga", "Ga", "Mo", "Mo", "Mo", "Mo", "B", "Mo", "B", "Mo", "B", "Mo", "B", "Mo", "Mo", "Mo", "Mo", "Mo", "B", "B", "Mo", "Mo", "B", "B", "Mo", "Mo", "Mo", "Mo", "Mo", "Mo", "B", "B", "Mo", "Mo", "B", "B", "Mo", "Mo", "Mo", "Mo", "Mo", "Mo", "B", "B", "Mo", "Mo", "B", "B", "Mo", "Mo"], "cartesian_positions_angstrom": [[-5.324, -1.726, -15.761], [-5.326, 2.587, -15.703], [-1.516, -0.638, -15.078], [-1.497, 3.702, -15.043], [-6.674, 4.678, -14.372], [-3.414, -1.718, -14.511], [-3.96, 4.735, -14.326], [-7.16, -1.817, -14.333], [-4.007, 0.41, -14.343], [-3.411, 2.56, -14.483], [-6.565, 0.317, -14.264], [-7.094, 2.467, -14.187], [-1.634, 5.92, -13.59], [-1.574, 1.633, -13.559], [-5.246, -2.097, -13.072], [-5.223, 2.672, -12.962], [-2.692, 4.15, -12.02], [-7.444, -4.297, -11.915], [-5.008, 0.122, -11.847], [-1.677, 2.623, -11.562], [-1.64, 5.771, -11.456], [-4.148, -1.538, -11.246], [-1.723, -0.082, -11.205], [-6.53, 2.823, -11.193], [-6.535, -2.743, -11.199], [-4.304, 4.141, -11.095], [-4.237, 1.613, -11.113], [-6.724, -0.076, -11.14], [-0.045, 5.73, -10.349], [-2.48, 1.416, -10.311], [-4.944, 5.694, -10.177], [-2.492, -1.431, -10.042], [-7.376, -1.449, -9.946], [-4.999, 2.849, -9.77], [-3.387, 5.778, -9.016], [-0.784, 7.043, -9.029], [-0.928, 1.481, -9.023], [-0.781, 4.38, -9.04], [-3.248, 0.092, -8.998], [-3.226, 2.745, -8.938], [-5.746, 4.406, -8.877], [-5.966, 1.434, -8.898], [-5.731, -1.59, -8.885], [-0.048, -0.014, -8.163], [-2.472, 4.334, -8.154], [-4.96, -0.016, -8.13], [-2.499, 1.459, -7.538], [-7.457, 1.428, -7.544], [-5.026, -2.877, -7.451], [-1.521, 0.004, -6.759], [-1.719, 5.624, -6.738], [-4.004, 4.324, -6.719], [-6.742, 3.005, -6.713], [-4.224, 1.305, -6.713], [-1.738, 3.01, -6.714], [-4.221, -1.319, -6.701], [-6.497, -0.004, -6.701], [-6.752, -3.009, -6.684], [-0.011, 2.888, -5.89], [-2.48, -1.443, -5.908], [-4.994, 2.874, -5.9], [-4.983, -0.002, -5.292], [-7.476, -4.313, -5.304], [-2.494, 4.312, -5.305], [-3.243, -0.128, -4.481], [-0.761, 1.565, -4.475], [-3.474, 2.877, -4.482], [-5.74, 4.19, -4.482], [-3.244, 5.879, -4.481], [-5.963, -1.441, -4.474], [-0.762, 4.191, -4.474], [-5.74, 1.566, -4.476], [-0.982, 7.196, -4.49], [-2.492, 1.439, -3.657], [-4.984, -2.878, -3.657], [0.0, 5.755, -3.657], [0.0, 2.878, -3.064], [-2.492, -1.439, -3.064], [-4.984, 2.878, -3.064], [-6.72, 0.128, -2.24], [-1.736, 2.75, -2.24], [-6.498, -2.878, -2.24], [-1.736, 0.128, -2.24], [-4.228, -1.567, -2.24], [-1.513, 5.755, -2.24], [-4.228, 4.445, -2.24], [-6.72, 2.75, -2.24], [-4.005, 1.439, -2.24], [-4.984, 0.0, -1.417], [-7.476, -4.316, -1.417], [-2.492, 4.316, -1.417], [-2.492, 1.439, -0.823], [-4.984, 5.755, -0.823], [-7.476, 1.439, -0.823], [-0.757, 1.311, 0.0], [-5.741, -1.311, 0.0], [-0.979, 4.316, 0.0], [-3.249, 5.627, 0.0], [-0.757, 7.322, 0.0], [-3.471, 0.0, 0.0], [-5.741, 1.311, 0.0], [-3.249, 3.006, 0.0], [-5.963, 4.316, 0.0], [0.0, 2.878, 0.823], [-2.492, -1.439, 0.823], [-4.984, 2.878, 0.823], [-4.984, 0.0, 1.417], [-7.476, -4.316, 1.417], [-2.492, 4.316, 1.417], [-4.228, 1.567, 2.24], [-6.72, -0.128, 2.24], [-4.005, -1.439, 2.24], [-6.72, -2.75, 2.24], [-1.736, -0.128, 2.24], [-6.498, 2.878, 2.24], [-1.736, 5.884, 2.24], [-4.228, 4.188, 2.24], [-1.513, 2.878, 2.24], [-2.492, 1.439, 3.064], [-4.984, -2.878, 3.064], [0.0, 5.755, 3.064], [0.0, 2.878, 3.657], [-2.492, -1.439, 3.657], [-4.984, 2.878, 3.657], [-5.74, -1.568, 4.476], [-3.242, 0.127, 4.481], [-5.961, 1.438, 4.474], [-0.761, 7.067, 4.474], [-5.738, 4.444, 4.482], [-0.979, 1.434, 4.488], [-3.244, 2.752, 4.481], [-0.76, 4.442, 4.474], [-3.472, 5.754, 4.48], [-4.981, -0.001, 5.294], [-7.474, -4.323, 5.305], [-2.493, 4.318, 5.306], [-2.475, 1.44, 5.908], [-4.988, -2.877, 5.902], [-0.008, 5.742, 5.892], [-6.747, 3.006, 6.686], [-6.495, -0.001, 6.702], [-4.216, 1.315, 6.699], [-1.735, 5.619, 6.714], [-4.22, -1.308, 6.717], [-6.735, -3.008, 6.713], [-4.0, 4.302, 6.72], [-1.718, 3.008, 6.739], [-1.518, -0.008, 6.757], [-5.022, 2.869, 7.455], [-7.455, -1.433, 7.542], [-2.494, 7.171, 7.545], [-4.958, 0.012, 8.133], [-2.468, 4.297, 8.158], [-0.039, 0.01, 8.162], [-5.729, 1.586, 8.888], [-5.96, -1.441, 8.903], [-5.738, 4.223, 8.883], [-3.225, 5.882, 8.944], [-3.245, -0.101, 9.0], [-0.773, 4.246, 9.036], [-0.925, 7.153, 9.022], [-0.782, 1.584, 9.028], [-3.379, 2.851, 9.021], [-4.99, -2.856, 9.781], [-7.382, 1.444, 9.954], [-2.49, 1.42, 10.033], [-4.934, 2.933, 10.184], [-2.469, -1.43, 10.324], [-0.036, 2.902, 10.34], [-6.708, 0.068, 11.138], [-4.22, -1.62, 11.126], [-4.293, 4.484, 11.109], [-6.535, -2.828, 11.197], [-6.536, 2.738, 11.185], [-1.719, 0.079, 11.2], [-4.142, 1.532, 11.254], [-1.625, 2.86, 11.468], [-1.636, 5.993, 11.546], [-4.996, -0.132, 11.856], [-7.441, 4.287, 11.895], [-2.689, 4.513, 12.066], [-5.243, -2.692, 12.977], [-5.242, 2.079, 13.084], [-1.413, 6.977, 13.591], [-1.537, 2.691, 13.547], [-7.089, -2.548, 14.339], [-6.511, -0.401, 14.234], [-3.376, 6.135, 14.24], [-3.972, -0.366, 14.417], [-7.076, 1.715, 14.509], [-3.896, 3.926, 14.388], [-3.348, 1.771, 14.339], [-6.615, 3.9, 14.348], [-1.513, 4.913, 15.043], [-1.531, 0.598, 15.073], [-5.207, -2.632, 15.692], [-5.183, 1.697, 15.773], [-7.08, 0.605, 16.278], [-7.084, -3.72, 16.404], [-2.737, 2.698, 16.491], [-2.744, 6.989, 16.425], [-3.359, 0.508, 16.613], [-3.379, 4.84, 16.578], [-0.222, 7.069, 16.546], [-0.209, 2.746, 16.421], [-5.271, 3.798, 17.225], [-5.277, -0.545, 17.182], [-1.435, 0.488, 17.844], [-1.422, 4.793, 17.838], [-3.346, -0.569, 18.443], [-3.341, 3.748, 18.478], [-6.493, -2.79, 18.573], [-6.502, 1.494, 18.577], [-7.095, 3.649, 18.741], [-7.097, -0.662, 18.728], [-3.955, 1.567, 18.624], [-3.946, 5.896, 18.626], [-1.516, 2.6, 19.353], [-1.537, 6.903, 19.341], [-5.174, 3.602, 19.999], [-5.166, -0.691, 20.007], [-7.082, 2.57, 20.58], [-7.076, -1.741, 20.646], [-2.743, 4.623, 20.66], [-2.734, 0.321, 20.69], [-3.366, 2.454, 20.866], [-3.36, -1.857, 20.868], [-0.225, 0.402, 20.716], [-0.198, 4.718, 20.818]]}}, {"contact_face": "(112)", "contact_strains_percent": [-4.5, -5.8], "area_angstrom2": 64.5, "formula": "B20Ga66Mo44O99", "electron_barrier_eV": 0.87, "hole_barrier_eV": 3.75, "interface_energy_J_per_m2": 2.15, "k_mesh": [4, 4, 1], "largest_force_eV_per_angstrom": 0.162, "relaxation_settled": true, "thickest_mixed_layer_angstrom": 0.0, "contact_atoms": 64, "contact_atoms_over_3.6_angstrom_from_the_semiconductors": 38, "structure_from_the_learned_potential": {"lattice_angstrom": [[0.0, 8.633, 0.0], [-7.476, -4.317, 0.0], [2.935, 1.631, 37.114]], "species": ["Mo", "Mo", "Mo", "Mo", "Mo", "B", "Mo", "B", "Mo", "B", "Mo", "B", "Mo", "Mo", "Mo", "Mo", "Ga", "Ga", "Ga", "O", "O", "O", "O", "O", "O", "O", "O", "O", "Ga", "Ga", "Ga", "Ga", "Ga", "Ga", "O", "O", "O", "O", "O", "O", "O", "O", "O", "Ga", "Ga", "Ga", "Ga", "Ga", "Ga", "O", "O", "O", "O", "O", "O", "O", "O", "O", "Ga", "Ga", "Ga", "Ga", "Ga", "Ga", "O", "O", "O", "O", "O", "O", "O", "O", "O", "Ga", "Ga", "Ga", "Ga", "Ga", "Ga", "O", "O", "O", "O", "O", "O", "O", "O", "O", "Ga", "Ga", "Ga", "Ga", "Ga", "Ga", "O", "O", "O", "O", "O", "O", "O", "O", "O", "Ga", "Ga", "Ga", "Ga", "Ga", "Ga", "O", "O", "O", "O", "O", "O", "O", "O", "O", "Ga", "Ga", "Ga", "Ga", "Ga", "Ga", "O", "O", "O", "O", "O", "O", "O", "O", "O", "Ga", "Ga", "Ga", "Ga", "Ga", "Ga", "O", "O", "O", "O", "O", "O", "O", "O", "O", "Ga", "Ga", "Ga", "Ga", "Ga", "Ga", "O", "O", "O", "O", "O", "O", "O", "O", "O", "Ga", "Ga", "Ga", "Ga", "Ga", "Ga", "O", "O", "O", "O", "O", "O", "O", "O", "O", "Ga", "Ga", "Ga", "Mo", "Mo", "Mo", "Mo", "B", "Mo", "B", "B", "Mo", "Mo", "B", "Mo", "Mo", "Mo", "Mo", "Mo", "B", "B", "Mo", "Mo", "B", "B", "Mo", "Mo", "Mo", "Mo", "Mo", "Mo", "B", "B", "Mo", "Mo", "B", "B", "Mo", "Mo", "Mo", "Mo", "Mo", "Mo", "B", "B", "Mo", "Mo", "B", "B", "Mo", "Mo"], "cartesian_positions_angstrom": [[-5.176, 5.423, -15.731], [-1.413, 7.564, -15.724], [-2.307, 2.611, -15.072], [-6.056, 0.467, -14.963], [-2.641, 5.235, -14.359], [-4.249, 3.743, -14.521], [-0.279, 1.041, -14.397], [-6.184, -1.714, -14.184], [-4.003, -1.097, -14.428], [-2.441, 0.485, -14.257], [-6.379, 3.138, -14.261], [-0.497, 5.887, -14.373], [-4.184, 1.713, -13.568], [-0.496, 3.782, -13.507], [-5.053, 5.351, -13.04], [-1.756, 7.335, -13.018], [-5.124, -0.233, -12.074], [-2.519, 4.41, -11.858], [-7.308, 4.301, -11.883], [-4.128, 1.419, -11.558], [-1.562, 2.854, -11.333], [-6.857, -0.096, -11.427], [-4.267, 4.295, -11.221], [-6.514, -2.797, -11.233], [-1.686, -0.12, -11.223], [-1.646, 5.971, -11.197], [-6.486, 2.821, -11.121], [-4.094, -1.579, -11.332], [-2.516, 1.435, -10.446], [-7.434, 1.416, -10.319], [-4.946, 5.799, -10.135], [-0.028, 2.865, -10.001], [-5.028, 2.922, -9.882], [-2.428, -1.425, -9.834], [-3.282, 2.756, -9.112], [-0.971, 1.438, -9.064], [-0.753, 4.418, -9.049], [-5.914, 1.418, -9.033], [-3.268, 0.122, -9.069], [-5.8, -1.514, -9.003], [-0.735, 7.07, -8.926], [-5.712, 4.448, -8.9], [-3.409, 5.792, -8.949], [-2.466, 4.297, -8.152], [-0.005, 0.026, -8.127], [-4.992, -0.004, -8.149], [-2.494, 1.426, -7.596], [0.002, 5.775, -7.519], [-4.985, 5.736, -7.429], [-1.739, 2.994, -6.797], [-4.22, 1.307, -6.778], [-1.52, 0.005, -6.765], [-6.501, 0.009, -6.745], [-4.223, -1.306, -6.752], [-3.983, 4.291, -6.74], [-6.738, -2.994, -6.729], [-6.705, 3.014, -6.724], [-1.733, 5.617, -6.735], [-0.018, 2.894, -5.902], [-2.48, -1.433, -5.899], [-4.975, 2.855, -5.896], [-4.985, -0.005, -5.297], [-7.469, -4.314, -5.287], [-2.499, 4.321, -5.298], [-3.244, -0.126, -4.509], [-0.764, 1.573, -4.507], [-3.466, 2.869, -4.508], [-5.729, 4.192, -4.5], [-3.256, 5.89, -4.507], [-5.964, -1.445, -4.506], [-0.76, 4.188, -4.508], [-5.74, 1.564, -4.501], [-0.977, 7.193, -4.504], [-2.492, 1.439, -3.657], [-4.984, -2.878, -3.657], [0.0, 5.755, -3.657], [0.0, 2.878, -3.064], [-2.492, -1.439, -3.064], [-4.984, 2.878, -3.064], [-6.72, 0.128, -2.24], [-1.736, 2.75, -2.24], [-6.498, -2.878, -2.24], [-1.736, 0.128, -2.24], [-4.228, -1.567, -2.24], [-1.513, 5.755, -2.24], [-4.228, 4.445, -2.24], [-6.72, 2.75, -2.24], [-4.005, 1.439, -2.24], [-4.984, 0.0, -1.417], [-7.476, -4.316, -1.417], [-2.492, 4.316, -1.417], [-2.492, 1.439, -0.823], [-4.984, 5.755, -0.823], [-7.476, 1.439, -0.823], [-0.757, 1.311, 0.0], [-5.741, -1.311, 0.0], [-0.979, 4.316, 0.0], [-3.249, 5.627, 0.0], [-0.757, 7.322, 0.0], [-3.471, 0.0, 0.0], [-5.741, 1.311, 0.0], [-3.249, 3.006, 0.0], [-5.963, 4.316, 0.0], [0.0, 2.878, 0.823], [-2.492, -1.439, 0.823], [-4.984, 2.878, 0.823], [-4.984, 0.0, 1.417], [-7.476, -4.316, 1.417], [-2.492, 4.316, 1.417], [-4.228, 1.567, 2.24], [-6.72, -0.128, 2.24], [-4.005, -1.439, 2.24], [-6.72, -2.75, 2.24], [-1.736, -0.128, 2.24], [-6.498, 2.878, 2.24], [-1.736, 5.884, 2.24], [-4.228, 4.188, 2.24], [-1.513, 2.878, 2.24], [-2.492, 1.439, 3.064], [-4.984, -2.878, 3.064], [0.0, 5.755, 3.064], [0.0, 2.878, 3.657], [-2.492, -1.439, 3.657], [-4.984, 2.878, 3.657], [-5.746, -1.57, 4.512], [-3.242, 0.127, 4.509], [-5.96, 1.436, 4.506], [-0.767, 7.058, 4.505], [-5.739, 4.444, 4.506], [-0.977, 1.449, 4.51], [-3.248, 2.753, 4.512], [-0.751, 4.438, 4.513], [-3.471, 5.765, 4.511], [-4.979, -0.003, 5.297], [-7.48, -4.322, 5.284], [-2.494, 4.324, 5.3], [-2.495, 1.466, 5.899], [-4.993, -2.884, 5.898], [0.014, 5.737, 5.897], [-3.998, 4.313, 6.745], [-6.732, 2.999, 6.722], [-1.728, 5.598, 6.748], [-1.514, 0.025, 6.732], [-4.232, -1.31, 6.751], [-4.229, 1.318, 6.748], [-6.714, -2.995, 6.774], [-6.498, -0.007, 6.785], [-1.724, 3.009, 6.794], [-2.477, 7.192, 7.43], [-5.0, 2.88, 7.521], [-7.467, -1.441, 7.594], [-4.977, 0.011, 8.151], [-0.025, 0.011, 8.121], [-2.479, 4.298, 8.156], [-3.322, 5.861, 8.964], [-0.988, 7.166, 8.901], [-5.759, 4.159, 8.929], [-3.262, -0.052, 9.008], [-5.921, -1.417, 9.093], [-5.735, 1.523, 9.042], [-3.437, 2.878, 9.05], [-0.746, 1.576, 9.051], [-0.738, 4.229, 9.115], [-5.041, -2.954, 9.799], [-7.481, 1.501, 9.916], [-2.451, 1.471, 9.982], [-2.537, 7.188, 10.136], [-4.957, 2.855, 10.331], [0.015, 2.912, 10.447], [-3.931, -1.488, 11.505], [-6.642, 2.715, 11.135], [-4.326, 4.457, 11.224], [-6.507, -2.896, 11.209], [-1.741, -0.031, 11.181], [-1.594, 5.874, 11.228], [-3.929, 1.593, 11.395], [-1.685, 2.797, 11.354], [-6.646, -0.014, 11.537], [-0.03, 8.482, 11.88], [-2.536, 4.412, 11.944], [-4.747, 0.085, 12.042], [-5.452, 5.232, 13.008], [-2.138, 7.201, 12.985], [-2.82, 2.131, 13.477], [-6.762, 0.006, 13.61], [-4.654, 3.412, 14.166], [-6.832, 2.823, 14.283], [-6.691, -2.051, 14.536], [-0.984, 5.659, 14.178], [-4.515, -1.451, 14.347], [-0.769, 0.711, 14.327], [-2.934, 0.142, 14.529], [-3.084, 4.945, 14.447], [-4.842, 1.254, 14.962], [-1.11, 3.406, 15.059], [-5.706, 4.898, 15.716], [-1.973, 7.086, 15.709], [-3.828, -0.39, 16.273], [-0.079, 1.746, 16.275], [-7.39, 1.188, 16.383], [-3.639, 3.309, 16.415], [-2.098, 4.927, 16.652], [-5.831, 2.757, 16.57], [-2.277, 1.189, 16.513], [-6.022, -0.961, 16.501], [-0.201, 8.238, 17.165], [-3.952, 6.09, 17.162], [-1.112, 3.234, 17.826], [-4.852, 1.087, 17.803], [-2.964, 4.402, 18.359], [-6.7, 2.243, 18.373], [-6.515, -2.66, 18.513], [-2.782, -0.501, 18.51], [-1.236, 1.088, 18.718], [-4.972, -1.06, 18.744], [-1.42, 5.994, 18.595], [-5.159, 3.835, 18.584], [-6.822, 0.104, 19.278], [-3.091, 2.255, 19.305], [-0.255, 8.047, 19.943], [-3.997, 5.879, 19.936], [-2.11, 0.573, 20.487], [-5.844, -1.592, 20.495], [-5.64, 2.153, 20.612], [-1.934, 4.311, 20.619], [-0.381, 5.904, 20.79], [-4.102, 3.745, 20.845], [-0.57, 2.17, 20.676], [-4.292, 0.012, 20.706]]}, "structure_relaxed_in_r2scan": {"lattice_angstrom": [[0.0, 8.633, 0.0], [-7.476, -4.317, 0.0], [3.151, 1.86, 37.165]], "species": ["Mo", "Mo", "Mo", "Mo", "Mo", "B", "Mo", "B", "Mo", "B", "Mo", "B", "Mo", "Mo", "Mo", "Mo", "Ga", "Ga", "Ga", "O", "O", "O", "O", "O", "O", "O", "O", "O", "Ga", "Ga", "Ga", "Ga", "Ga", "Ga", "O", "O", "O", "O", "O", "O", "O", "O", "O", "Ga", "Ga", "Ga", "Ga", "Ga", "Ga", "O", "O", "O", "O", "O", "O", "O", "O", "O", "Ga", "Ga", "Ga", "Ga", "Ga", "Ga", "O", "O", "O", "O", "O", "O", "O", "O", "O", "Ga", "Ga", "Ga", "Ga", "Ga", "Ga", "O", "O", "O", "O", "O", "O", "O", "O", "O", "Ga", "Ga", "Ga", "Ga", "Ga", "Ga", "O", "O", "O", "O", "O", "O", "O", "O", "O", "Ga", "Ga", "Ga", "Ga", "Ga", "Ga", "O", "O", "O", "O", "O", "O", "O", "O", "O", "Ga", "Ga", "Ga", "Ga", "Ga", "Ga", "O", "O", "O", "O", "O", "O", "O", "O", "O", "Ga", "Ga", "Ga", "Ga", "Ga", "Ga", "O", "O", "O", "O", "O", "O", "O", "O", "O", "Ga", "Ga", "Ga", "Ga", "Ga", "Ga", "O", "O", "O", "O", "O", "O", "O", "O", "O", "Ga", "Ga", "Ga", "Ga", "Ga", "Ga", "O", "O", "O", "O", "O", "O", "O", "O", "O", "Ga", "Ga", "Ga", "Mo", "Mo", "Mo", "Mo", "B", "Mo", "B", "B", "Mo", "Mo", "B", "Mo", "Mo", "Mo", "Mo", "Mo", "B", "B", "Mo", "Mo", "B", "B", "Mo", "Mo", "Mo", "Mo", "Mo", "Mo", "B", "B", "Mo", "Mo", "B", "B", "Mo", "Mo", "Mo", "Mo", "Mo", "Mo", "B", "B", "Mo", "Mo", "B", "B", "Mo", "Mo"], "cartesian_positions_angstrom": [[-5.296, 5.178, -15.733], [-1.548, 7.316, -15.729], [-2.497, 2.549, -15.075], [-6.27, 0.416, -15.013], [-2.839, 5.082, -14.373], [-4.51, 3.569, -14.271], [-0.345, 0.893, -14.354], [-6.283, -1.788, -14.501], [-4.126, -1.195, -14.324], [-2.497, 0.352, -14.51], [-6.634, 2.932, -14.259], [-0.722, 5.649, -14.193], [-4.216, 1.471, -13.588], [-0.639, 3.435, -13.496], [-5.235, 5.32, -13.069], [-1.869, 7.263, -13.014], [-5.046, -0.31, -11.934], [-2.586, 4.44, -11.897], [-7.422, 4.341, -11.852], [-4.142, 1.482, -11.486], [-1.524, 2.891, -11.384], [-6.771, -0.108, -11.264], [-4.312, 4.325, -11.208], [-6.501, -2.782, -11.208], [-1.738, -0.111, -11.205], [-1.664, 5.958, -11.187], [-6.545, 2.85, -11.152], [-4.021, -1.53, -11.017], [-2.497, 1.475, -10.448], [-7.447, 1.422, -10.339], [-4.95, 5.764, -10.087], [0.012, 2.894, -9.972], [-5.02, 2.892, -9.98], [-2.471, -1.423, -9.812], [-3.272, 2.768, -9.109], [-0.95, 1.459, -9.062], [-0.754, 4.429, -9.005], [-5.922, 1.442, -9.006], [-3.248, 0.159, -8.98], [-5.799, -1.552, -8.895], [-0.762, 7.076, -8.91], [-5.713, 4.408, -8.89], [-3.418, 5.765, -8.855], [-2.468, 4.28, -8.149], [0.004, 0.022, -8.143], [-4.994, 0.011, -8.146], [-2.501, 1.419, -7.6], [-0.005, 5.773, -7.54], [-4.972, 5.745, -7.426], [-1.742, 2.984, -6.777], [-4.22, 1.31, -6.739], [-1.51, 0.015, -6.738], [-6.502, 0.019, -6.719], [-4.222, -1.3, -6.697], [-3.991, 4.293, -6.696], [-6.729, -3.002, -6.703], [-6.718, 3.003, -6.7], [-1.724, 5.611, -6.696], [-0.014, 2.893, -5.909], [-2.471, -1.434, -5.901], [-4.985, 2.857, -5.899], [-4.981, -0.003, -5.301], [-7.471, -4.312, -5.3], [-2.501, 4.32, -5.3], [-3.243, -0.126, -4.484], [-0.761, 1.572, -4.487], [-3.468, 2.872, -4.481], [-5.737, 4.189, -4.477], [-3.25, 5.887, -4.479], [-5.964, -1.44, -4.484], [-0.762, 4.184, -4.487], [-5.738, 1.564, -4.479], [-0.977, 7.199, -4.48], [-2.492, 1.439, -3.657], [-4.984, -2.878, -3.657], [0.0, 5.755, -3.657], [0.0, 2.878, -3.064], [-2.492, -1.439, -3.064], [-4.984, 2.878, -3.064], [-6.72, 0.128, -2.24], [-1.736, 2.75, -2.24], [-6.498, -2.878, -2.24], [-1.736, 0.128, -2.24], [-4.228, -1.567, -2.24], [-1.513, 5.755, -2.24], [-4.228, 4.445, -2.24], [-6.72, 2.75, -2.24], [-4.005, 1.439, -2.24], [-4.984, 0.0, -1.417], [-7.476, -4.316, -1.417], [-2.492, 4.316, -1.417], [-2.492, 1.439, -0.823], [-4.984, 5.755, -0.823], [-7.476, 1.439, -0.823], [-0.757, 1.311, 0.0], [-5.741, -1.311, 0.0], [-0.979, 4.316, 0.0], [-3.249, 5.627, 0.0], [-0.757, 7.322, 0.0], [-3.471, 0.0, 0.0], [-5.741, 1.311, 0.0], [-3.249, 3.006, 0.0], [-5.963, 4.316, 0.0], [0.0, 2.878, 0.823], [-2.492, -1.439, 0.823], [-4.984, 2.878, 0.823], [-4.984, 0.0, 1.417], [-7.476, -4.316, 1.417], [-2.492, 4.316, 1.417], [-4.228, 1.567, 2.24], [-6.72, -0.128, 2.24], [-4.005, -1.439, 2.24], [-6.72, -2.75, 2.24], [-1.736, -0.128, 2.24], [-6.498, 2.878, 2.24], [-1.736, 5.884, 2.24], [-4.228, 4.188, 2.24], [-1.513, 2.878, 2.24], [-2.492, 1.439, 3.064], [-4.984, -2.878, 3.064], [0.0, 5.755, 3.064], [0.0, 2.878, 3.657], [-2.492, -1.439, 3.657], [-4.984, 2.878, 3.657], [-5.745, -1.571, 4.481], [-3.25, 0.13, 4.481], [-5.962, 1.434, 4.478], [-0.759, 7.062, 4.475], [-5.747, 4.446, 4.477], [-0.982, 1.444, 4.485], [-3.243, 2.75, 4.486], [-0.756, 4.44, 4.479], [-3.474, 5.759, 4.478], [-4.985, -0.005, 5.302], [-7.483, -4.32, 5.299], [-2.492, 4.325, 5.3], [-2.499, 1.456, 5.91], [-5.001, -2.893, 5.9], [0.017, 5.743, 5.899], [-3.998, 4.301, 6.696], [-6.723, 3.001, 6.7], [-1.725, 5.604, 6.695], [-1.512, 0.007, 6.703], [-4.242, -1.311, 6.7], [-4.246, 1.323, 6.716], [-6.737, -3.003, 6.732], [-6.5, -0.008, 6.74], [-1.715, 3.001, 6.77], [-2.491, 7.179, 7.428], [-4.998, 2.893, 7.537], [-7.457, -1.444, 7.596], [-4.987, 0.016, 8.148], [-0.023, 0.006, 8.143], [-2.473, 4.276, 8.148], [-3.284, 5.844, 8.861], [-0.964, 7.149, 8.891], [-5.751, 4.191, 8.907], [-3.233, -0.069, 8.905], [-5.984, -1.424, 8.98], [-5.769, 1.533, 9.01], [-3.462, 2.862, 8.997], [-0.786, 1.55, 9.051], [-0.757, 4.22, 9.092], [-5.012, -2.891, 9.813], [-7.474, 1.476, 9.977], [-2.506, 1.444, 9.986], [-2.521, 7.173, 10.093], [-4.992, 2.833, 10.333], [-0.018, 2.899, 10.436], [-4.139, -1.605, 11.04], [-6.674, 2.772, 11.168], [-4.332, 4.413, 11.164], [-6.509, -2.871, 11.199], [-1.816, -0.08, 11.215], [-1.594, 5.884, 11.207], [-4.0, 1.498, 11.28], [-1.723, 2.764, 11.346], [-6.69, 0.023, 11.47], [-0.062, 8.608, 11.854], [-2.548, 4.428, 11.85], [-4.675, -0.098, 11.961], [-5.358, 5.211, 13.014], [-1.994, 7.162, 13.069], [-2.8, 2.396, 13.561], [-6.696, 0.139, 13.554], [-4.682, 3.43, 14.394], [-6.822, 2.872, 14.2], [-6.518, -1.923, 14.288], [-0.941, 5.627, 14.428], [-4.388, -1.288, 14.356], [-0.575, 0.765, 14.424], [-2.738, 0.265, 14.287], [-3.076, 4.986, 14.328], [-4.702, 1.25, 15.012], [-0.971, 3.367, 15.065], [-5.655, 5.081, 15.723], [-1.932, 7.232, 15.732], [-3.85, -0.4, 16.575], [-0.114, 1.752, 16.599], [-7.231, 1.296, 16.436], [-3.499, 3.44, 16.488], [-1.917, 5.044, 16.362], [-5.668, 2.901, 16.245], [-2.293, 1.231, 16.428], [-6.014, -0.933, 16.458], [-0.063, 8.21, 17.18], [-3.801, 6.053, 17.199], [-1.103, 3.418, 17.843], [-4.854, 1.276, 17.804], [-3.005, 4.414, 18.736], [-6.74, 2.252, 18.722], [-6.377, -2.533, 18.601], [-2.642, -0.369, 18.616], [-1.061, 1.235, 18.428], [-4.797, -0.911, 18.447], [-1.421, 6.016, 18.55], [-5.156, 3.858, 18.563], [-6.702, 0.072, 19.325], [-2.972, 2.231, 19.333], [-0.26, 8.221, 19.97], [-3.999, 6.071, 19.99], [-2.176, 0.584, 20.859], [-5.906, -1.595, 20.845], [-5.504, 2.276, 20.746], [-1.79, 4.443, 20.765], [-0.203, 6.051, 20.564], [-3.94, 3.893, 20.607], [-0.597, 2.193, 20.653], [-4.343, 0.057, 20.66]]}}], "notes_on_the_results": {"notes": ["the search could add or remove atoms at the chemical potentials given, as if from a reservoir, and the interface energy includes what that gained; had the two crystals been their only source, with pure elements left over, the same cells would give 2.29 J/m², or less if those elements reacted in turn"]}, "run_times": ["structure search with the learned potential PET-MAD, 2 runs (229 atoms): 1,116 to 1,175 s each on 16 vCPUs (AMD EPYC).", "r²SCAN relaxation in our DFT code, 2 runs (229 atoms): 333 to 925 s each on 16 vCPUs (AMD EPYC).", "r²SCAN single point in our DFT code (229 atoms): 1,284 s on 16 vCPUs (AMD EPYC).", "r²SCAN single point in our DFT code (229 atoms): 342 s on 16 vCPUs (AMD EPYC)."]}